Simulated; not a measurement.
{"formula": "CaY2Si2S8", "space_group": "Cc", "property": "refractive index and optical absorption", "method": {"name": "r²SCAN by independent particles, moved to HSE06's gap, without excitons, local fields, phonons or spin–orbit coupling", "program": "dft", "known_error": "In our tests on 54 crystals with direct gaps over 1.2 eV, it missed the refractive index measured below the gap by 3% on average, while Abbe numbers were about a quarter too high, and absorption near the edge was often only half the measured."}, "notes": ["The onsets share the error of HSE06's gap. In our tests on 150 semiconductors to which it gave 1 to 4 eV, HSE06 missed the measured gap by 0.3 eV on average, and was up to about 1 eV too narrow in ionic ones.", "Coordinates of k are in the reciprocal axes of the conventional cell.", "The remaining notes are on the crystal's structure and ground state.", "The gap in r²SCAN is typically 20 to 30% too narrow, by our tests."], "values": {"refractive_index_at_long_wavelengths": 2.3, "electronic_permittivity": 5.29, "refractive_index_at_589_nm": 2.39, "refractive_index_at_589_nm_by_polarisation": {"along b": 2.37, "at 7° from a": 2.38, "nearly perpendicular to the ab plane": 2.42}, "birefringence_at_long_wavelengths": 0.048, "birefringence_at_589_nm": 0.051, "abbe_number": 19, "onset_of_direct_absorption_at_1_per_μm_eV": 3.81, "onset_above_band_gap_eV": 0.06, "onset_of_direct_absorption_at_10_per_μm_eV": 4.33, "direct_absorption_at_589_nm_per_μm": 0, "efficiency_of_an_ideal_solar_cell_0.5_μm_thick_by_direct_absorption_percent": 0.3}, "structure": {"cell": {"a": 15.19, "b": 8.935, "c": 9.961, "beta": 120.45}, "sites": [["Ca", "4a", 0, 0.0752, 0], ["Y", "4a", 0.1661, 0.4325, 0.4824], ["Y", "4a", 0.3204, 0.0993, 0.9935], ["Si", "4a", 0.0773, 0.2625, 0.7179], ["Si", "4a", 0.2551, 0.2392, 0.2664], ["S", "4a", 0.0951, 0.0502, 0.8198], ["S", "4a", 0.1069, 0.3223, 0.182], ["S", "4a", 0.2263, 0.3467, 0.7924], ["S", "4a", 0.26, 0.0155, 0.2013], ["S", "4a", 0.3263, 0.3711, 0.1696], ["S", "4a", 0.3324, 0.2503, 0.5132], ["S", "4a", 0.494, 0.2414, 0.9708], ["S", "4a", 0.4981, 0.0934, 0.2878]], "relaxed_in": "r²SCAN", "starting_structure": "a guess, made by putting other elements into another crystal's structure, and relaxing or resizing it with learned potentials"}, "ground_state": {"method": "r²SCAN", "program": "dft", "energy_above_hull_meV_per_atom": 4, "magnetic_order": "none"}, "notes_on_the_results": {"notes": ["Every transition is moved up by 0.64 eV, which makes the least direct gap 3.78 eV, as in HSE06. The band gap in HSE06 is 3.75 eV, and without phonons nothing is absorbed between the two.", "The transition across r²SCAN's least direct gap, at a point near k = (0.33, 0.43, −0.14), is weak: its Kane energy 2|p|²/m is 0.08 eV, as a mean over polarisations. The first transition at that point whose mean Kane energy is 1 eV or more lies 1.26 eV higher.", "The polarisations' onsets lie close together: their spread, from where one reaches 1 per μm to where all do, is 0.05 eV.", "Up to 11 eV, the mean ε₂, smoothed, has a peak of 8.5 at 7.2 eV."]}, "run_times": {"this_property": ["HSE06 single point with band energies (26 atoms, 16 k-points, bands at 6 k-points): 69 s on 16 vCPUs (AMD EPYC).", "r²SCAN single point with independent-particle optics, 2 runs (26 atoms, 36 k-points): 26 s (1 k-point for the optics, 80 empty bands) and 8.2 min (139 empty bands) on 16 vCPUs (AMD EPYC).", "Together these used 2.6 vCPU-hours."]}}